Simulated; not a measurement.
{"material": "amorphous SiO₂/largely crystalline HfO₂ with an oxide layer of 75% Dy and 25% Al", "family": "dipole layers between amorphous silica and largely crystalline hafnia", "design": {"dopant": "Dy", "codopant": "Al", "share": 25}, "added_cations_1e14_per_cm2": {"Al": 1.81, "Dy": 5.44}, "method": "Learned potentials made this structure. NEP89 quenched the two films, and PET-MAD relaxed them, and then, with every mass set to 25 u, melted the middle of the stack at 5000 K, held it at 3200 K for 4.5 ps, cooled it to 1400 K in 9 ps and then to 100 K, and relaxed it. r²SCAN in our DFT code at 500 eV (PAW, Γ point, dipole correction) then relaxed it for up to 12 steps, towards 0.12 eV/Å. Atoms tagged 0 stayed where the potentials put them, and those tagged 2 moved as one body. The undoped stacks' and crystalline oxides' values were calculated beforehand in our DFT code, with the same PAW files. A threshold shift is the vacuum step of a blank, which is the same stack with a layer of HfO₂, less this stack's. The learned potential is poor for open 4f shells, so it melted Y in place of Dy, and only the DFT relaxation tells the two apart. There Dy is trivalent, with its 4f electrons held in the core, so their levels are left out of the gap.", "check_against_measurements": "This method missed its check: for six elements, differences between mean shifts were 0.32 V off, where 0.25 was allowed and predicting no change gives 0.44. That supports a large change's direction, and not its size. The other quantities are unchecked. Measured with Al alone, in other stacks: +40 mV for each 10¹⁴/cm² (Suarez-Segovia et al., IEEE Electron Device Letters), and +0.12 V for 0.56 nm of its oxide (Zheng et al., IEEE Transactions on Electron Devices, 2022). Measured with Dy alone, in other stacks: about −0.25 V from a 1 nm cap, of which an unknown share reached the interface (Van Elshocht et al., Journal of Vacuum Science and Technology B 27, 209, 2009).", "limits": "There is no silicon channel, gate metal or fixed charge, and the layer was put at the interface by hand. The potentials have no explicit long-range electrostatics. PET-MAD's energies favour large dipoles more than r²SCAN's do, so it probably exaggerates differences between layers. The slab's free faces can set its gap. The melt's height is fixed by an assumed volume for each oxide, which the added thickness mostly repeats.", "note": "This is one small glass. Its step scatters from glass to glass by 0.6 to 1.2 V, depending on the layer, so only the mean of many is a prediction. A state's shares are as our DFT code divides it among the atoms, and another division would give other shares.", "caution": "Some of these results are doubtful; see the notes after them.", "zero_of_the_shifts": "The blank only adds HfO₂ to HfO₂, which should shift nothing, yet its vacuum step lies 0.26 ± 0.05 V from that of the stack with no layer, for an unknown cause. So the zero of these shifts is unsure by about that much, and those from the blank were mostly more negative than the measured ones.", "threshold_shift_of_all_cells_V": {"mean": -0.287, "standard_error": 0.082, "cells": 128, "mean_from_the_stack_with_no_layer": -0.023}, "r2SCAN": {"vacuum_step_hafnia_less_silica_eV": -1.109, "slab_gap_eV": 3.891, "highest_filled_state_shares": {"O": 0.95, "Si": 0.04, "Hf": 0.0, "Dy": 0.01, "Al": 0.0}, "lowest_empty_state_shares": {"O": 0.4, "Si": 0.01, "Hf": 0.58, "Dy": 0.01, "Al": 0.0}, "threshold_shift_V": 0.141, "largest_force_left_eV_per_angstrom": 0.442, "dopants": {"Al": {"effective_coordination_number": 3.94, "oxygen_bond_angstrom": 1.762, "share_of_its_oxygens_on_Si": 0.38, "share_of_its_oxygens_on_Hf": 0.62}, "Dy": {"effective_coordination_number": 5.25, "oxygen_bond_angstrom": 2.259, "share_of_its_oxygens_on_Si": 0.52, "share_of_its_oxygens_on_Hf": 0.56}}, "Si_O_Si_bridges": 38, "oxygens_on_one_Si": 20, "O_O_bonds": 0}, "structure_from_the_learned_potentials": {"cell_angstrom": [10.5, 10.5, 29.0], "elements": "O O O Si O O Si O O Si Si Si O O Si Si O Si O Si O Si Si Si O O Si O Si O O O Si Si O O Si O O Si O O Si O O O O O O O O O O Si O Si Si O O Si O O O O O O O O Si O O O O Hf Hf O O O O O O O O Hf Hf O O Hf O O O Hf O O O O Hf Hf O O O O Hf O Hf O O O Hf O Hf Hf O O O O O Hf Hf Hf O O O Hf Hf O O Hf O Hf O O O Hf O Hf O O O O Hf O Hf O O O O O Dy Dy Al O O O Dy O Al Dy O O O O Dy Dy", "tags": "01101111001111000100001000001101110101111011110100001100111001111000101021211221222121121211111111222211122221221211122112212211122222112112221111111111111111111111", "positions_angstrom": [[9.99, 1.163, 5.521], [5.136, 6.458, 16.369], [6.37, 5.358, 12.218], [6.334, 0.602, 7.311], [10.038, 8.04, 9.494], [9.511, 6.951, 11.835], [7.559, 0.512, 10.146], [1.446, 10.099, 12.017], [8.33, 4.993, 8.014], [7.31, 4.896, 9.278], [0.02, 1.617, 9.368], [3.73, 7.571, 9.509], [8.998, 1.19, 9.78], [3.828, 5.202, 12.769], [10.016, 8.405, 7.902], [2.273, 7.023, 7.131], [2.165, 5.665, 6.233], [9.48, 6.655, 10.235], [5.89, 4.426, 8.598], [10.462, 2.546, 6.31], [2.137, 4.033, 8.303], [7.879, 7.685, 6.088], [4.972, 6.18, 12.178], [8.198, 4.75, 6.397], [9.816, 9.944, 7.401], [5.176, 10.099, 6.759], [4.969, 8.501, 6.981], [7.59, 0.715, 6.293], [6.574, 9.143, 18.741], [7.867, 6.309, 9.969], [8.616, 7.689, 7.526], [5.296, 7.348, 13.298], [2.218, 5.075, 12.364], [8.439, 0.228, 12.841], [2.608, 6.528, 8.656], [7.669, 3.757, 10.346], [9.007, 10.452, 6.076], [1.463, 3.789, 12.974], [2.315, 4.79, 10.756], [4.807, 1.016, 11.729], [9.755, 10.152, 13.622], [3.49, 7.952, 6.537], [3.824, 2.36, 14.16], [10.156, 7.221, 17.668], [6.244, 1.353, 10.891], [3.532, 0.774, 10.768], [8.546, 9.016, 5.324], [7.929, 10.019, 11.421], [6.987, 0.029, 8.676], [0.841, 7.789, 7.181], [8.214, 6.169, 5.554], [1.482, 3.083, 5.95], [4.485, 6.818, 10.738], [2.213, 3.773, 16.186], [6.249, 7.796, 6.243], [5.566, 3.624, 7.199], [1.231, 4.343, 9.672], [8.484, 3.767, 17.768], [1.136, 0.438, 9.578], [2.477, 4.132, 6.718], [10.492, 2.224, 7.893], [4.683, 2.444, 12.676], [5.0, 10.358, 12.797], [2.818, 8.836, 10.016], [1.64, 6.509, 12.724], [5.664, 2.043, 7.511], [4.088, 3.887, 6.57], [4.992, 8.235, 8.57], [2.221, 10.239, 10.62], [6.736, 4.058, 6.15], [0.002, 5.443, 9.703], [9.41, 3.754, 5.967], [3.579, 0.407, 21.662], [8.927, 0.407, 19.57], [2.167, 5.664, 22.147], [5.015, 8.943, 18.95], [2.144, 8.878, 19.996], [8.788, 2.165, 23.626], [8.789, 9.161, 23.628], [5.724, 3.723, 17.931], [1.052, 0.414, 21.861], [6.303, 3.915, 21.862], [0.73, 9.165, 23.673], [3.627, 7.567, 19.523], [10.083, 0.413, 23.254], [3.336, 3.696, 14.975], [2.42, 5.732, 19.891], [2.168, 9.164, 22.147], [7.733, 5.583, 19.842], [8.788, 5.665, 23.629], [2.333, 7.452, 17.86], [9.361, 0.202, 15.787], [7.683, 2.214, 19.805], [7.549, 9.175, 20.088], [10.258, 5.77, 19.744], [7.366, 0.196, 14.062], [4.343, 7.654, 15.008], [9.338, 3.874, 19.637], [8.831, 7.408, 21.669], [3.538, 9.162, 23.62], [8.831, 0.409, 21.67], [0.729, 2.165, 23.674], [1.166, 5.688, 18.202], [2.216, 0.084, 17.992], [6.4, 5.767, 17.69], [6.304, 0.416, 21.861], [3.578, 3.911, 21.664], [1.05, 3.914, 21.859], [4.831, 7.414, 23.248], [9.668, 7.247, 14.616], [7.419, 9.165, 22.154], [2.166, 2.165, 22.146], [7.262, 7.722, 18.193], [5.977, 2.164, 23.675], [0.536, 3.766, 18.5], [5.0, 6.061, 19.166], [10.215, 1.954, 20.008], [4.83, 0.413, 23.247], [10.083, 3.913, 23.253], [1.04, 9.007, 18.186], [9.856, 0.785, 17.799], [1.053, 7.413, 21.86], [6.304, 7.415, 21.863], [1.261, 1.823, 18.588], [4.831, 3.914, 23.248], [5.978, 5.664, 23.676], [4.966, 9.43, 15.53], [9.273, 3.644, 15.662], [2.562, 1.351, 13.989], [7.418, 2.165, 22.153], [3.536, 2.162, 23.617], [3.538, 5.665, 23.618], [0.731, 5.663, 23.673], [10.083, 7.413, 23.253], [7.965, 1.992, 16.08], [8.905, 7.27, 19.553], [3.58, 7.41, 21.662], [9.984, 9.128, 19.491], [2.565, 8.443, 14.789], [8.828, 3.912, 21.67], [7.418, 5.665, 22.155], [5.978, 9.166, 23.675], [7.069, 2.285, 17.822], [8.436, 9.071, 16.232], [7.984, 5.947, 16.292], [8.802, 1.764, 12.453], [4.871, 1.528, 15.111], [0.628, 9.721, 16.117], [3.929, 4.095, 19.419], [8.145, 6.345, 13.39], [5.67, 0.083, 14.409], [0.563, 2.895, 10.255], [10.26, 2.084, 14.965], [2.579, 2.353, 19.906], [0.621, 1.852, 12.925], [2.833, 4.622, 17.45], [9.016, 7.418, 16.236], [0.742, 8.26, 13.399], [0.738, 4.543, 16.025], [7.041, 0.151, 18.211], [8.425, 4.246, 13.955], [2.046, 2.238, 16.697], [7.118, 3.254, 12.255], [2.711, 0.035, 15.811]]}, "structure_after_r2SCAN": {"cell_angstrom": [10.5, 10.5, 29.0], "elements": "O O O Si O O Si O O Si Si Si O O Si Si O Si O Si O Si Si Si O O Si O Si O O O Si Si O O Si O O Si O O Si O O O O O O O O O O Si O Si Si O O Si O O O O O O O O Si O O O O Hf Hf O O O O O O O O Hf Hf O O Hf O O O Hf O O O O Hf Hf O O O O Hf O Hf O O O Hf O Hf Hf O O O O O Hf Hf Hf O O O Hf Hf O O Hf O Hf O O O Hf O Hf O O O O Hf O Hf O O O O O Dy Dy Al O O O Dy O Al Dy O O O O Dy Dy", "tags": "01101111001111000100001000001101110101111011110100001100111001111000101021211221222121121211111111222211122221221211122112212211122222112112221111111111111111111111", "positions_angstrom": [[9.99, 1.163, 5.521], [4.718, 6.279, 16.021], [6.209, 5.099, 12.019], [6.334, 0.602, 7.311], [10.057, 8.019, 9.481], [9.43, 7.024, 11.811], [7.604, 0.516, 10.076], [1.491, 10.169, 11.963], [8.33, 4.993, 8.014], [7.31, 4.896, 9.278], [0.067, 1.609, 9.35], [3.722, 7.576, 9.469], [9.049, 1.151, 9.7], [3.753, 5.644, 12.916], [10.016, 8.405, 7.902], [2.273, 7.023, 7.131], [2.165, 5.665, 6.233], [9.491, 6.654, 10.251], [5.89, 4.426, 8.598], [10.462, 2.546, 6.31], [2.137, 4.033, 8.303], [7.879, 7.685, 6.088], [5.036, 6.169, 12.035], [8.198, 4.75, 6.397], [9.816, 9.944, 7.401], [5.176, 10.099, 6.759], [4.969, 8.501, 6.981], [7.59, 0.715, 6.293], [6.159, 9.067, 18.189], [7.865, 6.294, 9.981], [8.616, 7.689, 7.526], [5.656, 7.314, 13.038], [2.232, 5.092, 12.337], [8.475, 0.18, 12.609], [2.608, 6.528, 8.656], [7.75, 3.708, 10.262], [9.007, 10.452, 6.076], [1.698, 3.701, 12.952], [2.454, 4.73, 10.75], [4.864, 0.997, 11.66], [9.715, 10.016, 13.38], [3.49, 7.952, 6.537], [3.982, 2.269, 14.136], [9.755, 7.191, 17.296], [6.299, 1.339, 10.837], [3.586, 0.791, 10.696], [8.546, 9.016, 5.324], [7.923, 9.934, 11.26], [6.987, 0.029, 8.676], [0.841, 7.789, 7.181], [8.214, 6.169, 5.554], [1.482, 3.083, 5.95], [4.495, 6.776, 10.638], [2.135, 3.775, 15.782], [6.249, 7.796, 6.243], [5.566, 3.624, 7.199], [1.292, 4.338, 9.703], [7.709, 3.948, 17.224], [1.196, 0.436, 9.505], [2.477, 4.132, 6.718], [10.492, 2.224, 7.893], [4.795, 2.392, 12.644], [5.04, 10.308, 12.697], [2.835, 8.838, 10.002], [1.377, 6.388, 12.516], [5.664, 2.043, 7.511], [4.088, 3.887, 6.57], [4.992, 8.235, 8.57], [2.268, 10.262, 10.569], [6.736, 4.058, 6.15], [0.049, 5.425, 9.777], [9.41, 3.754, 5.967], [3.117, 0.359, 21.136], [8.504, 0.349, 19.06], [1.705, 5.616, 21.621], [4.595, 8.84, 18.361], [1.754, 8.82, 19.508], [8.326, 2.117, 23.1], [8.328, 9.113, 23.102], [5.194, 3.614, 17.475], [0.59, 0.366, 21.336], [5.841, 3.867, 21.336], [0.268, 9.117, 23.148], [3.231, 7.459, 19.0], [9.622, 0.365, 22.728], [3.508, 3.644, 14.855], [1.982, 5.674, 19.41], [1.706, 9.116, 21.621], [7.293, 5.529, 19.354], [8.327, 5.617, 23.103], [1.894, 7.393, 17.395], [9.253, 0.124, 15.404], [7.184, 2.141, 19.174], [7.078, 9.163, 19.568], [9.828, 5.601, 19.206], [7.402, 0.293, 13.841], [4.31, 7.472, 14.576], [8.751, 3.832, 19.038], [8.369, 7.36, 21.143], [3.076, 9.114, 23.094], [8.37, 0.361, 21.145], [0.267, 2.117, 23.149], [0.789, 5.639, 17.702], [1.924, 0.057, 17.614], [6.088, 5.604, 17.282], [5.842, 0.368, 21.335], [3.116, 3.863, 21.138], [0.588, 3.866, 21.333], [4.369, 7.366, 22.723], [9.52, 7.184, 14.459], [6.957, 9.117, 21.628], [1.704, 2.117, 21.62], [6.905, 7.644, 17.726], [5.515, 2.116, 23.149], [-0.241, 3.664, 17.557], [4.632, 5.985, 18.754], [9.703, 1.985, 19.385], [4.369, 0.365, 22.721], [9.622, 3.865, 22.727], [0.629, 9.031, 17.806], [9.821, 0.376, 17.458], [0.591, 7.365, 21.335], [5.842, 7.367, 21.338], [0.879, 1.792, 18.008], [4.369, 3.866, 22.722], [5.516, 5.615, 23.15], [4.928, 9.254, 15.26], [9.284, 3.538, 15.473], [2.748, 1.25, 13.913], [6.956, 2.117, 21.628], [3.074, 2.114, 23.091], [3.076, 5.617, 23.092], [0.269, 5.615, 23.147], [9.621, 7.365, 22.727], [8.05, 1.857, 15.955], [8.528, 7.223, 19.082], [3.118, 7.362, 21.136], [9.555, 9.042, 19.157], [2.558, 8.294, 14.447], [8.366, 3.864, 21.145], [6.956, 5.617, 21.63], [5.516, 9.118, 23.149], [6.507, 2.176, 17.213], [8.168, 9.117, 15.894], [7.478, 6.116, 15.723], [8.93, 1.685, 12.237], [5.111, 1.497, 15.111], [0.538, 9.556, 15.62], [3.581, 4.032, 18.985], [7.96, 6.283, 13.284], [5.745, -0.04, 14.301], [0.633, 2.863, 10.274], [10.233, 1.986, 14.709], [2.023, 2.388, 19.423], [0.767, 1.798, 12.766], [2.496, 4.597, 17.149], [8.614, 7.447, 15.914], [0.593, 8.155, 13.323], [0.725, 4.588, 15.457], [6.62, 0.069, 17.646], [8.389, 4.161, 13.802], [1.909, 2.256, 16.313], [7.193, 3.147, 12.164], [2.654, -0.249, 15.55]]}, "notes_on_the_results": {"known_limit": "Where our DFT code holds a lanthanide's 4f shell in the core, it uses pslibrary's PAW files with an added f projector. That projector was set by agreement with VASP, so a repeat in VASP isn't wholly independent. "}, "run_times": ["melt and quench of 2 cells with the learned potential PET-MAD, 64 runs (164 atoms): 2,226 to 5,604 s each on 4 vCPUs (AMD EPYC, Intel Xeon).", "r²SCAN relaxation in our DFT code, 128 runs (164 atoms): 126 to 999 s each on 16 vCPUs (AMD EPYC, Intel Xeon).", "HSE06 single point in our DFT code, 4 runs (164 atoms): 630 to 1,630 s each on 16 vCPUs (AMD EPYC, Intel Xeon)."]}